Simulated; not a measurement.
{"material": "amorphous Si₅₃Zn₁₈B₁₆Al₁₃ oxide", "nominal_atomic_percent": {"Al": 4.86, "B": 5.98, "O": 62.62, "Si": 19.81, "Zn": 6.73}, "how_its_cells_were_made": "The learned potential PET-MAD-S 1.6 cooled 6 melts of about 99 atoms (starting temperature 3800 to 4400 K) at 110 to 120 K/ps, with its pressure corrected to DFT's, to 45% of their starting temperature, and then to 300 K in a few ps. VASP, in r²SCAN+rVV10 without spin, then relaxed each glass's atoms and volume at 0 K. Springs kept the hot anions from pairing. So fast a quench leaves more disorder than a real glass has, and the composition may really crystallise or unmix.", "cell": "Number 3 of 6. One cell's values scatter about the glass's.", "atoms_in_the_cell": {"Al": 4, "B": 6, "O": 62, "Si": 20, "Zn": 7}, "structure": {"method": "A learned potential's quench, last relaxed in r²SCAN+rVV10 by our DFT code.", "cubic_cell_side_angstrom": 11.193, "positions_angstrom": {"Al": [[10.35, 1.23, 3.89], [5.96, 1.74, 0.53], [9.24, 4.28, 3.93], [2.55, 4.61, 0.53]], "B": [[10.07, 11.07, 1.36], [0.0, 3.61, 0.11], [8.13, 5.75, 9.16], [8.56, 0.78, 6.03], [1.34, 1.2, 5.36], [3.43, 8.93, 9.61]], "O": [[8.1, 4.69, 2.64], [5.76, 2.49, 2.13], [3.5, 10.19, 9.13], [7.43, 0.15, 6.32], [0.12, 6.5, 7.89], [2.55, 1.84, 9.08], [3.46, 3.79, 1.73], [9.39, 0.24, 5.05], [5.76, 5.06, 1.56], [8.66, 11.11, 1.34], [1.62, 9.65, 6.81], [1.37, 8.49, 0.43], [6.42, 4.25, 6.63], [10.93, 4.53, 3.69], [9.0, 1.93, 6.64], [11.07, 8.79, 9.4], [5.14, 5.69, 8.47], [8.63, 5.0, 5.36], [7.71, 9.07, 11.04], [3.89, 8.71, 10.93], [4.81, 0.21, 6.77], [10.74, 10.41, 0.36], [0.72, 4.61, 6.11], [6.58, 11.17, 8.82], [0.89, 0.01, 4.77], [7.83, 4.68, 9.93], [7.51, 2.56, 0.3], [0.48, 2.53, 10.56], [2.18, 1.4, 6.3], [0.0, 1.78, 8.12], [9.82, 3.75, 0.19], [0.84, 4.47, 0.68], [4.69, 3.09, 8.18], [2.35, 4.17, 4.22], [8.79, 8.52, 6.87], [6.17, 11.19, 0.52], [6.92, 9.4, 2.29], [3.47, 6.57, 4.41], [2.93, 6.32, 0.21], [2.91, 7.84, 8.95], [5.01, 8.69, 4.02], [4.73, 1.82, 10.51], [9.11, 2.51, 3.63], [3.3, 7.97, 2.2], [10.69, 0.53, 2.36], [4.9, 4.34, 3.91], [8.56, 6.97, 9.7], [2.5, 9.08, 4.41], [10.02, 4.09, 7.81], [3.86, 4.79, 6.31], [6.77, 6.81, 6.06], [0.53, 2.26, 4.7], [7.52, 8.9, 4.76], [1.24, 4.12, 8.6], [10.01, 7.92, 0.48], [8.85, 2.31, 9.28], [8.19, 5.8, 7.83], [7.73, 6.62, 0.88], [6.19, 9.19, 7.1], [3.35, 4.09, 10.23], [6.74, 6.91, 3.22], [11.12, 8.75, 4.9]], "Si": [[4.91, 3.89, 2.35], [1.09, 2.55, 9.07], [7.27, 8.32, 6.33], [7.08, 5.82, 2.1], [7.52, 5.41, 6.4], [9.74, 2.49, 7.94], [3.65, 4.99, 4.74], [8.5, 7.67, 11.18], [0.84, 3.95, 4.66], [3.54, 8.06, 3.79], [0.22, 4.91, 7.6], [6.19, 10.86, 7.3], [3.85, 2.75, 9.5], [1.21, 9.62, 5.23], [2.84, 7.87, 0.67], [11.13, 8.93, 11.02], [8.54, 3.32, 10.49], [7.37, 10.2, 0.97], [6.52, 8.48, 3.53], [5.02, 4.49, 7.43]], "Zn": [[1.27, 8.21, 8.04], [7.83, 2.69, 2.26], [3.04, 11.09, 7.25], [5.06, 11.02, 9.87], [9.47, 9.47, 5.21], [9.8, 7.74, 8.26], [3.71, 6.12, 9.54]]}}, "density": {"method": "The volume that VASP's r²SCAN+rVV10 gave after the learned potential's quench.", "known_error": "It was 4% from the measured density (root mean square) in 45 oxide glasses and dense films.", "g_per_cm3": 2.59}, "thermal_conductivity": {"method": "Calculated by the harmonic theory of Allen and Feldman, in r²SCAN+rVV10 without spin, by our plane-wave PAW DFT code. That relaxed the cell's atoms again at its volume, to 0.003 eV/Å, and found its force constants by perturbation theory, at 500 eV and Γ. They were interpolated to 4×4×4 wavevectors, with the long-ranged forces of the Born charges. A mode's diffusivity sums its couplings to the others by the heat flux, and we gave that sum's delta function a Gaussian's standard deviation of 1.5 meV, which is four spacings of the lower half of the modes. The modes have Bose–Einstein statistics, and the structure is frozen at every temperature. Anharmonicity, the long free paths of sound waves, any electrons' heat and a film's interfaces are left out.", "known_error": "It usually reads low, and it failed its check on films. For about 55 bulk oxide glasses at room temperature, it gave a median 0.8 of the measured value, and 0.65 to 1.1 for eight in ten. About a quarter of those were measured as diffusivities, which we multiplied by our own heat capacities. For 19 oxide and nitride films the median was 0.8 too, but that range was 0.5 to 1.6, and it predicted the changes between one laboratory's films no better than assuming none. In–Zn and In–Ga–Zn oxides read 0.45 to 0.75, and no oxide of Hf or Zr could be checked. Other temperatures are nearly unchecked, and the cold values can be much lower still, as Si₃N₄'s was at 100 K.", "at_300_k_w_per_m_k": 0.733, "along_x_y_and_z_at_300_k_w_per_m_k": [0.848, 0.652, 0.698], "by_temperature_w_per_m_k": {"100 K": 0.392, "150 K": 0.526, "200 K": 0.618, "250 K": 0.684, "300 K": 0.733, "400 K": 0.8, "500 K": 0.842, "600 K": 0.869}}, "dielectric_response": {"method": "Perturbation theory in r²SCAN+rVV10 by our DFT code, on a shifted 2×2×2 mesh, with the ions' part from the harmonic modes at Γ. One soft mode can dominate that part in a cell.", "known_error": "These weren't themselves checked against measurements. In 356 oxide cells both constants were a median 2% above those of a method in VASP, whose static constant erred by about 25% against measured oxides. That one was 1.6 to 1.8 times too high for five of nine films with much La or Zr, and only 0.4 to 0.6 of the four highest measured constants, those of Nb₂O₅, SrTa₂O₆, LaLuO₃ and a bismuth borate.", "electronic_dielectric_constant": 2.32, "static_dielectric_constant": 4.79, "mean_born_charges_e": {"Al": 2.72, "B": 2.15, "O": -1.64, "Si": 3.2, "Zn": 1.98}}, "run_times": ["r²SCAN+rVV10 relaxation, perturbation theory with a field and Allen–Feldman sums in our DFT code (99 atoms): 457 s on 16 vCPUs (AMD EPYC)."]}